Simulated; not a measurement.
{"formula": "Cu2NiO4", "space_group": "C2/m", "property": "band gap", "method": {"name": "HSE06, without phonons or spin–orbit coupling", "program": "dft", "known_error": "In our tests on 44 magnetic insulators of 3d metals, HSE06 missed the measured gap, mostly an edge of absorption, by 0.7 eV on average, and was usually too wide."}, "notes": ["Whether the gap is direct is judged in the zone of the magnetic cell, which is twice as large as the crystal's primitive cell and folds its bands.", "HSE06 can hold up moments and open a false gap in a compound that is really a metal, as many with one d electron or a mixed valence are.", "The remaining notes are on the crystal's structure and ground state.", "r²SCAN binds monovalent Cu in oxides too weakly against divalent Cu and the metal, by about 0.1 eV for each Cu atom in our test against measurement. So it makes Cu₂O unstable against CuO and Cu, though the real one is stable.", "r²SCAN+U can choose the wrong magnetic order, or give one to a crystal that really has none.", "With a U, an order of the d orbitals can distort a crystal far more than it really does."], "structure": {"cell": {"a": 11.496, "b": 5.357, "c": 5.414, "beta": 114.32}, "sites": [["Cu", "2a", 0, 0, 0], ["Cu", "2c", 0, 0, 0.5], ["Cu", "4e", 0.25, 0.25, 0], ["Ni", "4i", 0.3763, 0, 0.608], ["O", "4i", 0.2475, 0, 0.2261], ["O", "4i", 0.2575, 0, 0.7773], ["O", "8j", 0.0006, 0.2315, 0.7498]], "relaxed_in": "r²SCAN+U (U = 2.4 eV on Ni)", "starting_structure": "a calculated one from the Alexandria database"}, "values": {"band_gap_eV": 1.59, "gap_type": "indirect", "least_direct_gap_eV": 1.9, "sizes_of_the_largest_moments_within_atomic_spheres_μB": {"Ni": 1.67}}, "ground_state": {"method": "r²SCAN+U", "program": "dft", "energy_above_hull_meV_per_atom": 98, "band_gap_eV": 0.42, "magnetic_order": "antiferromagnetic"}, "notes_on_the_results": {"notes": ["The remaining notes are on the crystal's structure and ground state.", "The crystal's relaxation began in space group I4_1/amd with 14 atoms in the primitive cell, and didn't keep that symmetry.", "Another structure of this formula, one from the Materials Project in space group C2/c, lies 22 meV per atom below the crystal."]}, "run_times": {"this_property": ["HSE06 single point with band energies (28 atoms, 24 k-points, bands at 2 k-points, spin-polarised): 2.7 min on 16 vCPUs (AMD EPYC)."]}}